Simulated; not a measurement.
{"formula": "Co3AlC", "space_group": "Pm-3m", "property": "surface energy and work function", "of": {"face": "(1 1 1)", "terminations": ["C, with Co3Al at 1.07 Å beneath it as cut", "Co3Al, with C at 1.07 Å beneath it as cut"]}, "method": {"name": "r²SCAN on a slab", "program": "dft", "known_error": "In our r²SCAN tests on four faces of Fe and Ni, work functions were 0.25 to 1.0 eV too low, and Fe's mean surface energy matched measurement; other magnets' are untested."}, "notes": ["The slab was started in the crystal's magnetic order, and no other was tried at the face.", "The surface stress is rough: in our test on one face of a metal, it went from 0.8 to 1.9 N/m with the mesh and the thickness.", "The moments are sizes, for each element's outermost atoms, however deep those lie. Each is within a sphere whose radius is about 0.4 of its atom's shortest bond, so a change in that bond at the face changes the value by that alone.", "The cut breaks 25.1 Co–Al (2.63 Å), 25.1 Co–Co (2.63 Å) and 12.5 Co–C (1.86 Å) bonds per nm², for the two new faces together.", "The slab's two sides differ, so its energy and stress are their means, and any pair of numbers is in the order of the terminations.", "The slab is bare and stoichiometric. A learned potential (PET-OMat) chose its cut and starting positions, from which r²SCAN relaxed it, with its middle held. A reconstruction may have been missed, and no other thickness was tried.", "The remaining notes are on the crystal's structure and ground state.", "r²SCAN puts the magnetic metals Cr, Fe and Co too low in energy beside many of their compounds, so one that has been made can seem unstable, most of all where that element is among its competing phases.", "r²SCAN can give a metal moments that are too large, or that the real one lacks, and can choose the wrong order."], "structure": {"cell": {"a": 3.718}, "sites": [["Co", "3c", 0, 0.5, 0.5], ["Al", "1a", 0, 0, 0], ["C", "1b", 0.5, 0.5, 0.5]], "relaxed_in": "r²SCAN", "starting_structure": "a calculated one from the Materials Project", "slab": {"atoms": 25, "thickness_A": 10.7, "surface_cell": {"a": 5.26, "b": 5.26, "gamma": 60.0}}}, "values": {"mean_surface_energy_J_per_m2": 2.42, "work_function_eV": [5.26, 4.64], "mean_tensile_surface_stress_averaged_over_directions_N_per_m": 1.9, "outer_atoms_move_out_from_slab_middle_A": [{"C": -0.11}, {"Al": -0.04, "Co": -0.08}], "moment_within_spheres_of_topmost_atoms_μB": [{"Co": 0.57}, {"Co": 1.57}], "their_moment_within_spheres_in_the_crystal_μB": [{"Co": 0.99}, {"Co": 0.99}]}, "ground_state": {"method": "r²SCAN", "program": "dft", "energy_above_hull_meV_per_atom": 112, "magnetic_order": "ferromagnetic"}, "notes_on_the_results": {"notes": ["Another cut of this face gives 2.39 J/m²."]}, "run_times": {"this_property": ["The learned potential PET-OMat, first guess at the structure, which DFT may not use (5 atoms): 9 s on 4 vCPUs (AMD EPYC).", "The learned potential PET-OMat, screening and relaxations of candidate slabs, 3 runs (at most 96 atoms): from 31 s (1 face) to 2.3 min (7 faces) on 16 vCPUs (AMD EPYC), summing to 3.4 min.", "r²SCAN relaxation in a fixed cell (15 atoms, 100 k-points, spin-polarised, cell with vacuum, 7 steps): 2.0 min on 4 vCPUs (Intel Xeon Platinum 8488C).", "r²SCAN relaxation in a fixed cell (40 atoms, 35 k-points, spin-polarised, cell with vacuum, 5 steps): 5 s on one H100 GPU.", "r²SCAN relaxation in a fixed cell (50 atoms, 28 k-points, spin-polarised, cell with vacuum, 10 steps): 3.3 min on 16 vCPUs (AMD EPYC).", "r²SCAN single point, 4 runs (spin-polarised): from 12 s (5 atoms, 4,050 k-points) to 5.7 min (10 atoms, 2,200 k-points) on 4 vCPUs, summing to 11 min.", "r²SCAN single point, 2 runs (spin-polarised, cell with vacuum): 2.1 min (40 atoms, 88 k-points) and 3.0 min (50 atoms, 66 k-points) on 16 vCPUs (AMD EPYC).", "r²SCAN relaxation in a fixed cell, 2 runs (spin-polarised, cell with vacuum, 5 steps): 33 s (25 atoms, 49 k-points) and 40 s (20 atoms, 70 k-points) on 16 vCPUs (AMD EPYC).", "r²SCAN single point, 2 runs (spin-polarised, cell with vacuum): 34 s (25 atoms, 121 k-points) and 51 s (20 atoms, 165 k-points) on 16 vCPUs (AMD EPYC).", "r²SCAN single point, 2 runs (5 atoms, spin-polarised): 53 s (3,751 k-points) and 60 s (4,125 k-points) on 4 vCPUs (AMD EPYC).", "Together these used 4.8 vCPU-hours and 5 s of an H100.", "These runs were for 5 cuts of its faces together."]}}